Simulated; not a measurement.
{"formula": "TlHgUBr6", "space_group": "P-31c", "property": "orbital make-up of the electronic states", "method": {"name": "r²SCAN+U (U = 1 eV on uranium), with Löwdin's projections of the states", "program": "dft", "known_error": "We haven't tested it with a U on an f shell, and without a U another choice of orbitals often changes a share by 10 to 60% of itself, and typically moves a centre by 0.1 eV, or by 0.3 for an early metal's d and 0.7 for a metal's p."}, "notes": ["The DFT code projects the states on free atoms' orbitals, made orthogonal by Löwdin's method, and our own script averages over energy, so counts and shares are approximate.", "A shell's centre is the mean energy of the middle 80% of its filled states, over all its element's atoms, and its marks are the means around their 10% and 90% points. Its count includes its share of the bonds, so a formally empty shell has one too.", "Energies are from the valence-band top, and states are counted down to −12 eV, or −17 for Tl 6s, Tl 6p, Hg 5d, U 6d and Br 4p. A shell may have gaps between its marks, so its centre is a mean and needn't be a level. Weight in a distant band can pull a mark far out, and the centre too.", "The U lowers the filled states of the shell that it acts on and raises the empty ones, so these figures depend on its size.", "In reality the 5f states of U are much changed by spin–orbit coupling and by correlation, which are left out, so their figures are only a rough guide.", "The shares of the highest filled and the lowest empty state are means over any states that are degenerate with them. Those within 0.3 eV can differ, since a flatter band nearby can outweigh that state.", "The d shell of U is wide enough to take in part of the neighbours' states, so its weight in the filled states can be too high.", "These states are calculated without spin–orbit coupling, which would split Br 4p, Hg 5d and Tl 6p.", "The remaining notes are on the crystal's structure and ground state.", "The ground state's moments on uranium are the spins alone, without the orbital moments that spin–orbit coupling brings. The real moments on uranium, and their order, may be quite different, or they may vanish.", "In our tests on UO₂, CeO₂ and CeF₃, the gap in r²SCAN+U was about 1 to 3 eV too narrow (against the measured gaps in Chen and Kaltsoyannis, J. Phys. Chem. C 126, 11426, 2022; Lukens et al., Chemical Science, 2023; and Itoh et al., Journal of Luminescence, 2009).", "With spin–orbit coupling a gap in r²SCAN+U is usually too narrow, so it needn't be nearer the real one than the gap without.", "r²SCAN+U can choose the wrong magnetic order, or give one to a crystal that really has none."], "caution": "Some of these results are doubtful; see the notes after them.", "values": {"filled_shells": {"Tl 6s": {"electrons_per_atom": 2.0, "centre_eV": -4.24, "lower_mark_eV": -5.1, "upper_mark_eV": -1.5}, "Tl 6p": {"electrons_per_atom": 0.7, "centre_eV": null, "lower_mark_eV": null, "upper_mark_eV": -1.9}, "Hg 5d": {"electrons_per_atom": 10.0, "centre_eV": -4.29, "lower_mark_eV": -4.4, "upper_mark_eV": -4.1}, "U 6d": {"electrons_per_atom": 2.5, "centre_eV": null, "lower_mark_eV": null, "upper_mark_eV": -2.5}, "U 5f": {"electrons_per_atom": 2.7, "centre_eV": -1.85, "lower_mark_eV": -2.5, "upper_mark_eV": -1.0}, "Br 4p": {"electrons_per_atom": 5.2, "centre_eV": -2.47, "lower_mark_eV": -3.7, "upper_mark_eV": -1.6}}, "shares_within_0.3_eV_of_the_valence_band_top_percent": {"Br 4p": 16, "U 5f": 11, "U 6d": 2, "Tl 6p": 1, "the rest": 70}, "shares_within_0.3_eV_of_the_conduction_band_bottom_percent": {"U 5f": 70, "Br 4p": 25, "the rest": 5}, "shares_of_the_highest_filled_state_percent": {"U 5f": 21, "Br 4p": 21, "Tl 6p": 2, "the rest": 56}, "shares_of_the_lowest_empty_state_percent": {"U 5f": 74, "Br 4p": 23, "the rest": 2}}, "structure": {"cell": {"a": 8.147, "c": 13.284}, "sites": [["Tl", "2c", "1/3", "2/3", 0.25], ["Hg", "2b", 0, 0, 0], ["U", "2d", "2/3", "1/3", 0.25], ["Br", "12i", 0.0578, 0.3992, 0.6325]], "relaxed_in": "r²SCAN+U (U = 1 eV on uranium)", "starting_structure": "a calculated one from the Alexandria database"}, "ground_state": {"method": "r²SCAN+U", "program": "dft", "energy_above_hull_meV_per_atom": 130, "magnetic_order": "antiferromagnetic"}, "notes_on_the_results": {"notes": ["Part of Tl 6p lies far down, among the s bands, which pull its lower mark down to −14.6 eV, and can pull its centre too, which comes out at −4.56 eV, so neither is given as a value.", "Part of U 6d lies far down, among the s bands, which pull its lower mark down to −14.8 eV, and can pull its centre too, which comes out at −4.94 eV, so neither is given as a value.", "The rest of the states lies in shells that aren't named, such as most elements' outer s, or in no orbital, as between the atoms. At the valence-band top it is so large that the named shells are a poor description. Most metals' empty p shells aren't projected on, so their neighbours' counts and shares take in part of that weight.", "The remaining notes are on the crystal's structure and ground state.", "The electrons with a U may settle in several states, and this is the lowest that a search found in this cell.", "The ground state's band edges weren't searched for again with spin–orbit coupling, so its gap with that may be too wide."]}, "run_times": {"this_property": ["r²SCAN+U single point with density of states (36 atoms, 36 k-points, 140-point k-mesh for the density of states, spin-polarised): 6.8 min on 16 vCPUs (Intel Xeon)."]}}